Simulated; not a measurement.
{"formula": "SbSI", "space_group": "Pnma", "property": "relaxed structure and ground state", "method": {"name": "PBE", "program": "dft", "in_general": "The crystal is relaxed with density functional theory in a plane-wave PAW code, using PBE, a GGA functional, with spin. DFT starts from a learned potential's guess (PET-MAD or PET-OMat) where that lies near the starting structure, and from the starting structure too where the guess goes far. A few collinear magnetic orders are tried wherever a moment survives, and the relaxation keeps the starting symmetry unless such an order lowers it. All this is at 0 K, for perfectly ordered crystals, without zero-point energy, spin–orbit coupling, a Hubbard U or long-range dispersion forces.", "caveats": ["Spin–orbit coupling, which is left out, may narrow this gap. In our tests on 207 iodides, pooled over methods from PBE and r²SCAN to hybrids and G₀W₀, it took 0.2 eV off the gap in the median, and up to 0.5."]}, "structure": {"cell": {"a": 9.061, "b": 4.118, "c": 10.931}, "sites": [["Sb", "4c", 0.0964, 0.25, 0.1252], ["S", "4c", 0.3459, 0.25, 0.4689], ["I", "4c", 0.0331, 0.25, 0.6881]], "relaxed_in": "PBE", "starting_structure": "a measured one from the Crystallography Open Database", "before_relaxation": {"space_group": "Pnma", "cell": {"a": 8.52, "b": 4.1, "c": 10.13}, "sites": [["Sb", "4c", 0.1189, 0.25, 0.1243], ["S", "4c", 0.3404, 0.25, 0.4502], ["I", "4c", 0.008, 0.25, 0.6724]]}}, "values": {"volume_Å3_per_atom": 33.99, "density_g_per_cm3": 4.57, "formation_energy_eV_per_atom": -0.323, "band_gap_eV": 1.64, "least_direct_gap_eV": 1.78, "magnetic_order": "none"}, "measured": ["Measured at an unlisted temperature: a = 8.520 Å, b = 4.100 Å and c = 10.130 Å (Kikuchi et al., Journal of the Physical Society of Japan 23, 337, 1967; COD 1537520). The relaxed volume is 15.3% larger. In the measured cell, the relaxed fractional coordinates put every atom within 0.27 Å of its measured place."], "notes_on_the_results": {"notes": ["Relaxed SbSI: space group Pnma, 12 atoms in the primitive cell, 33.99 Å³ per atom, 4.57 g/cm³", "Neighbours: Sb has 3 S (1 at 2.49 and 2 at 2.73 Å) and 2 I at 3.13 Å. S has 3 Sb (1 at 2.49 and 2 at 2.73 Å). I has 2 Sb at 3.13 Å (82° apart). The shortest Sb–Sb distance is 3.84 Å.", "The strongest bonds, judged by their lengths, form chains, and the shortest contact between those is S–I at 3.71 Å.", "Formation energy: −0.323 eV per atom, from rhombohedral Sb (space group R-3m), orthorhombic S₈ (space group Fddd) and solid I₂ (space group Cmce).", "Magnetism: no moments survive from a start with parallel spins.", "Band gap (PBE): 1.64 eV, indirect, from a point near k = (0.47, 0.14, 0) to the zone-boundary point k = (0.5, 0, 0.5). The least direct gap is 1.78 eV, at a point near k = (0.22, 0, 0.33). Spin–orbit coupling, which is left out, may narrow this gap. In our tests on 207 iodides, pooled over methods from PBE and r²SCAN to hybrids and G₀W₀, it took 0.2 eV off the gap in the median, and up to 0.5. Here k is in the reciprocal axes of the conventional cell."]}, "run_times": {"this_calculation": ["PBE single point (12 atoms, 36 k-points, spin-polarised): 15 s on 4 vCPUs (Intel Xeon).", "PBE relaxation (12 atoms, 36 k-points, 15 steps): 98 s on 4 vCPUs (Intel Xeon).", "PBE relaxation (12 atoms, 96 k-points, 2 steps): 11 s on 16 vCPUs (Intel Xeon).", "PBE single point with band energies, 3 runs (12 atoms, 36 k-points): from 23 s (bands at 22 k-points) to 37 s (bands at 47 k-points) on 4 vCPUs, summing to 85 s.", "Together these used 16 vCPU-minutes."]}}